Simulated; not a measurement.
{"formula": "FrNaPo", "space_group": "P4/nmm", "property": "electric field gradients and quadrupole couplings", "method": {"name": "r²SCAN+rVV10", "program": "dft", "known_error": "In our tests on 74 crystals, 83 quadrupole couplings of various elements lay typically 10% from the measured ones, and within 25% four times in five, though small ones can be far off."}, "notes": ["The gradients are for atoms at rest. Vzz is the tensor's principal value of largest size. A coupling is the size of eQVzz/h, for the isotope's tabulated quadrupole moment Q (Stone, IAEA, INDC(NDS)-0833, 2021).", "Spin–orbit coupling is left out, which can move the gradients at and beside Po. In our tests it moved some heavy elements' by next to nothing, and Bi's in Bi₂Se₃ by over half.", "We haven't compared a gradient at Fr and Po with measurement, so the known error doesn't cover it.", "The remaining notes are on the crystal's structure and ground state.", "Nearly all the compounds of Fr and Po from which the hull is built are copies of like elements' compounds, so a missing competing phase is likelier than usual.", "Without spin–orbit coupling, the gap in r²SCAN+rVV10 of a compound of Pb, Bi or Po can be far wider than the real one, as it is in PbTe and Bi₂Te₃.", "With spin–orbit coupling a gap in r²SCAN+rVV10 is usually too narrow, so it needn't be nearer the real one than the gap without."], "values": {"sites": {"Fr": {"Vzz_1e21_V_per_m2": 2.97, "asymmetry": 0.0}, "Na": {"Vzz_1e21_V_per_m2": 0.29, "asymmetry": 0.0, "Vzz_axis": "along c", "isotope": "23Na", "quadrupole_coupling_size_MHz": 0.738, "highest_NQR_line_MHz": 0.369}, "Po": {"Vzz_1e21_V_per_m2": 3.71, "asymmetry": 0.0}}}, "structure": {"origin_choice": 2, "cell": {"a": 5.43, "c": 8.806}, "sites": [["Fr", "2c", 0.25, 0.25, 0.3458], ["Na", "2a", 0.75, 0.25, 0], ["Po", "2c", 0.25, 0.25, 0.8022]], "relaxed_in": "r²SCAN+rVV10", "starting_structure": "a guess, made by putting other elements into another crystal's structure, with its cell estimated from like compounds, by learned potentials and a fit to DFT's volumes"}, "ground_state": {"method": "r²SCAN+rVV10", "program": "dft", "energy_above_hull_meV_per_atom": 0, "magnetic_order": "none"}, "run_times": {"this_property": ["r²SCAN+rVV10 single point with electric field gradients (6 atoms, 150 k-points): 16 s on 4 vCPUs (Intel Xeon)."]}}